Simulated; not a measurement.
{"formula": "RbH3P2O6", "space_group": "P-1", "property": "electric field gradients and quadrupole couplings", "method": {"name": "r²SCAN", "program": "dft", "known_error": "In our tests on 74 crystals, 83 quadrupole couplings of various elements lay typically 10% from the measured ones, and within 25% four times in five, though small ones can be far off."}, "notes": ["The gradients are for atoms at rest. Vzz is the tensor's principal value of largest size. A coupling is the size of eQVzz/h, for the isotope's tabulated quadrupole moment Q (Stone, IAEA, INDC(NDS)-0833, 2021). A site's number counts its element's sites in the structure's order.", "Our tests had no ²H. Where water or a CH₃, NH₃ or NH₄ group turns, a measured coupling is an average, and can be far smaller.", "The remaining notes are on the crystal's structure and ground state.", "The gap in r²SCAN is typically 20 to 30% too narrow, by our tests."], "caution": "Some of these results are doubtful; see the notes after them.", "structure": {"cell": {"a": 7.286, "b": 7.375, "c": 7.625, "alpha": 89.74, "beta": 64.16, "gamma": 62.88}, "sites": [["Rb", "2i", 0.0365, 0.3159, 0.2742], ["H", "2i", 0.1001, 0.8056, 0.2789], ["H", "2i", 0.3427, 0.2298, 0.8391], ["H", "2i", 0.4518, 0.7066, 0.6674], ["P", "2i", 0.3337, 0.0333, 0.63], ["P", "2i", 0.4657, 0.5672, 0.1461], ["O", "2i", 0.1326, 0.205, 0.6125], ["O", "2i", 0.2566, 0.8011, 0.2109], ["O", "2i", 0.3159, 0.4305, 0.8844], ["O", "2i", 0.3261, 0.8268, 0.6334], ["O", "2i", 0.3502, 0.0856, 0.8185], ["O", "2i", 0.3835, 0.447, 0.2943]], "relaxed_in": "r²SCAN", "starting_structure": "a calculated one from the Materials Project"}, "values": {"sites": {"Rb": {"Vzz_1e21_V_per_m2": 1.3, "asymmetry": 0.75, "Vzz_axis": "at 56° to the line to its nearest atom, an H", "isotope": "87Rb", "quadrupole_coupling_size_MHz": 4.19, "highest_NQR_line_MHz": 2.28}, "H1": {"Vzz_1e21_V_per_m2": 2.45, "asymmetry": 0.14, "isotope": "2H", "quadrupole_coupling_size_MHz": 0.17, "highest_NQR_line_MHz": 0.133}, "H2": {"Vzz_1e21_V_per_m2": 1.58, "asymmetry": 0.14, "isotope": "2H", "quadrupole_coupling_size_MHz": 0.109, "highest_NQR_line_MHz": 0.086}, "H3": {"Vzz_1e21_V_per_m2": 1.2, "asymmetry": 0.21, "isotope": "2H", "quadrupole_coupling_size_MHz": 0.083, "highest_NQR_line_MHz": 0.066}, "P1": {"Vzz_1e21_V_per_m2": -2.7, "asymmetry": 0.86}, "P2": {"Vzz_1e21_V_per_m2": 3.45, "asymmetry": 0.09}, "O1": {"Vzz_1e21_V_per_m2": 7.1, "asymmetry": 0.34, "isotope": "17O", "quadrupole_coupling_size_MHz": 4.39, "highest_NQR_line_MHz": 1.29}, "O2": {"Vzz_1e21_V_per_m2": 10.5, "asymmetry": 0.82, "isotope": "17O", "quadrupole_coupling_size_MHz": 6.52, "highest_NQR_line_MHz": 1.78}, "O3": {"Vzz_1e21_V_per_m2": 7.6, "asymmetry": 0.28, "isotope": "17O", "quadrupole_coupling_size_MHz": 4.7, "highest_NQR_line_MHz": 1.39}, "O4": {"Vzz_1e21_V_per_m2": 9.61, "asymmetry": 0.71, "isotope": "17O", "quadrupole_coupling_size_MHz": 5.95, "highest_NQR_line_MHz": 1.65}, "O5": {"Vzz_1e21_V_per_m2": 9.76, "asymmetry": 0.74, "isotope": "17O", "quadrupole_coupling_size_MHz": 6.04, "highest_NQR_line_MHz": 1.67}, "O6": {"Vzz_1e21_V_per_m2": 7.65, "asymmetry": 0.36, "isotope": "17O", "quadrupole_coupling_size_MHz": 4.74, "highest_NQR_line_MHz": 1.39}}}, "ground_state": {"method": "r²SCAN", "program": "dft", "energy_above_hull_meV_per_atom": 42, "magnetic_order": "none"}, "notes_on_the_results": {"notes": ["Where the asymmetry is near 1, Vzz's sign and axis say little."]}, "run_times": {"this_property": ["r²SCAN single point with electric field gradients (24 atoms, 5×5×5 k-mesh): 11 s on 16 vCPUs (AMD EPYC)."]}}